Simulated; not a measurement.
{"formula": "MgAl2O4", "space_group": "Fd-3m", "property": "point defect", "of": {"defect": "Al vacancy"}, "method": {"name": "HSE06 supercell at one k-point, with the atoms relaxed from where r²SCAN left them after a search in PBEsol, and corrected for its size, with r²SCAN's changes of energy in a larger supercell of 182 atoms", "program": "VASP 6.6.1, with our DFT code for the band gap and the permittivities, and pydefect 0.10.1 for the correction", "known_error": "This sort of defect wasn't checked systematically, but donors' levels deeper than 0.1 eV were 0.3 eV from measured ones on average, and anion vacancies' 0.5 eV; it binds localised holes less deeply than our study in r²SCAN, by up to 2 eV in the widest gaps; those tests had no larger supercell and no relaxation in the hybrid."}, "notes": ["VASP then relaxed the perfect cell and eight of the defect's structures in HSE06, on the same lattice. The perfect cell's atoms hardly moved. The valence-band top is the perfect cell's highest level, moved by r²SCAN's step from its k-point to the true top, and the gap of 7.2 eV is HSE06's by our DFT code.", "At a charge of −1 or above, the vacancy's holes can bond the anions around it in many ways. So further starting structures brought those anions together, or moved one towards the empty site. The most promising new structures, if any, were also relaxed in r²SCAN, and count where it finds them clearly lower. A still lower one isn't ruled out.", "The remaining notes are on the crystal's structure and ground state.", "The gap in r²SCAN is typically 20 to 30% too narrow, by our tests."], "caution": "Some of these results are doubtful; see the notes after them.", "values": {"host_band_gap_eV": 7.18, "stable_charges": null, "transition_levels": [{"charges": "+3/+1", "above_valence_band_eV": null, "below_conduction_band_eV": null}, {"charges": "+1/0", "above_valence_band_eV": null, "below_conduction_band_eV": null}, {"charges": "0/-2", "above_valence_band_eV": null, "below_conduction_band_eV": null}, {"charges": "-2/-3", "above_valence_band_eV": 2.61, "below_conduction_band_eV": 4.57}], "capture_of_a_carrier": {"charge_before": -2, "captures": "electron", "zero_phonon_line_eV": 4.57, "relaxation_energy_eV": 1.34, "mean_phonon_energy_meV": 74, "huang_rhys_factor": 18.2, "classical_barrier_to_nonradiative_capture_eV": 1.94, "emission_peak_if_radiative_eV": 3.23, "emission_width_at_300_K_eV": 0.79}}, "structure": {"origin_choice": 2, "cell": {"a": 8.085}, "sites": [["Mg", "8a", 0.125, 0.125, 0.125], ["Al", "16d", 0.5, 0.5, 0.5], ["O", "32e", 0.2636, 0.2636, 0.2636]], "relaxed_in": "r²SCAN", "starting_structure": "a measured one from the Crystallography Open Database"}, "ground_state": {"method": "r²SCAN", "program": "our DFT code", "energy_above_hull_meV_per_atom": 0, "magnetic_order": "none"}, "notes_on_the_results": {"notes": ["Charges from +3 to −3 were calculated, in a supercell of 84 atoms whose images lie 9.9 Å apart. There, at one mean-value k-point, away from Γ, VASP relaxed 51 defect structures with PBEsol, and then, with r²SCAN, the best at each charge that the defect held. A relaxation stops, often at its first step in the second functional, once it is predicted to gain under 4 meV more in the first or 8 meV in the second, and that gain is counted. One that runs out of steps may have up to 50 meV left. The size correction (after Kumagai and Oba) uses a static permittivity of 7.9.", "With r²SCAN, VASP also relaxed the states that are stable or nearly so in a larger supercell, of 182 atoms whose images lie 12.8 Å apart, and corrected them likewise. That changed their energies by −0.32 eV at +3, −0.10 eV at −2 and −0.29 eV at −3. HSE06 wasn't run in that cell, and its energies at those charges are given the same changes. A still larger cell might move a level by up to as much again, either way.", "As the Fermi level rises through the gap, the defect's charge seems to go from +3 to +1, then 0, then −2, then −3. (+3/+1) isn't settled: at a charge of +2, no state was found that holds its electron, but with a calculated band mass of 0.4 free-electron masses that would be bound too tightly for a hydrogen-like model. Whatever that state's energy, the charges +3 and +1 cross 0.31 eV above the valence-band top and 6.86 eV below the conduction-band bottom. The charge of +1 may not be stable at all, since the state at a charge of +2 may lie lower. (+1/0) isn't settled, and came out 1.27 eV above the valence-band top and 5.91 eV below the conduction-band bottom. (0/−2) isn't settled: at a charge of −1, a further hole may well be held like the one before it, but this method can't show by how much. Whatever that state's energy, the charges 0 and −2 cross 1.94 eV above the valence-band top and 5.23 eV below the conduction-band bottom. The charge of 0 may not be stable at all, since the state at a charge of −1 may lie lower. (−2/−3) lies 2.61 eV above the valence-band top and 4.57 eV below the conduction-band bottom.", "Counting from the valence-band top, the study from r²SCAN's energies, in the same gap, has (+3/−2) unsettled at 1.00 eV; (−2/−3) at 3.67 eV. That study's energy at a charge of −2 isn't plain r²SCAN's, whose self-interaction tends to spread a carrier. The trapped hole's energy is taken from its orbital, as calculated in the same structure without that carrier. Not all of that study's levels are settled.", "At a charge of −3, its 6 nearest O (at first 1.92 Å away) move about 0.3 Å outwards. At a charge of −2, with one unpaired electron and 76% of the atoms' spin on one O, its 6 nearest O (at first 1.92 Å away) move about 0.25 Å outwards. At a charge of 0, with three unpaired electrons and 89% of the atoms' spin on six O, its 6 nearest O (at first 1.92 Å away) move about 0.2 Å outwards. At a charge of +1, with four unpaired electrons and 89% of the atoms' spin on six O, its 6 nearest O (at first 1.92 Å away) move about 0.15 Å outwards. At a charge of +3, one O atom nearby moves 2.3 Å, into the empty site, and then has 3 O at 1.43 Å.", "At a charge of −1, −2 and +2 the run of a structure that isn't among the stable ones in r²SCAN didn't finish soundly, and is left out.", "The defect's own relaxation in HSE06 gained 1.07 eV at +3, 0.03 eV at +1, 0.02 eV at 0, 0.01 eV at −2 and 0.00 eV at −3. With self-interaction taken out, the study in r²SCAN traps a hole 3.67 eV from the valence-band top, at a charge of −2. Methods can differ by half an eV or more on such a carrier, even on one structure.", "At a charge of −2 the defect can capture an electron from the conduction-band bottom, which frees 4.57 eV. The atoms then move, by 1.4 amu^½ Å in mass-weighted distance, and give 1.34 eV to phonons, so the emission peaks at 3.23 eV. Of that relaxation, 0.46 eV is the correction for the cell's size, mostly for the ions' polarisation beyond it. The motion and its forces are only those within the cell. By the forces that set off that motion, the phonons' mean energy is 74 meV, and so the Huang–Rhys factor is 18. That makes the band 0.74 eV wide at half its height in the cold, and 0.79 eV at 300 K. The two states' parabolas cross 1.9 eV up, which is the classical barrier to capture without light. Any error in HSE06's gap passes into these energies. Stiff modes rule the phonons' mean energy, so the Huang–Rhys factor is a lower bound. In our one test, HSE06 put the emission of C in GaN 0.6 eV too low.", "Each charge's spin was chosen at a k-point that splits degenerate levels, and in PBEsol unless another came close there, so a higher one may be the true one. At a charge of +3 it has in effect become O on Al's site beside a vacancy of O. No barrier to that change was calculated, so a plain vacancy may persist, with other levels. Only the nearest neighbours are listed, so longer bonds may be left out.", "The study in r²SCAN has these doubts, which the hybrid hasn't tested. With the Fermi level at the valence-band top, Mg on Al's site and a distant vacancy of Mg together cost 1.8 eV less, so there this vacancy may turn into such a pair.", "HSE06 often makes so wide a gap too narrow, by a few tenths of an eV or, in the widest, by over 2 eV, so levels may lie further from one edge or both than is given, and one just inside the true gap may be missed."]}, "run_times": {"this_property": ["Our DFT code, r²SCAN single point (14 atoms, 4×4×4 k-mesh): 5 s on 4 vCPUs (AMD EPYC).", "Our DFT code, HSE06 single point with band energies (14 atoms, 4×4×4 k-mesh, bands at 1 k-point): 14 s on 16 vCPUs (AMD EPYC).", "Our DFT code, r²SCAN single point with band energies (14 atoms, 5×5×5 k-mesh, bands at 4 k-points): 4 s on 4 vCPUs (AMD EPYC).", "Our DFT code, r²SCAN DFPT Γ-point phonons, permittivity and Born charges with their ground state (14 atoms, 4×4×4 k-mesh, further k-points of its own for the field's response): 30 s on 4 vCPUs (AMD EPYC).", "pydefect, finite-size charge corrections, 77 runs: 2 to 4 s each on 4 vCPUs, summing to 3.1 min.", "Its runs, timed or not, include those on the perfect crystal, and the semilocal search for the defect's structures."]}}